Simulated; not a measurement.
{"formula": "CaAg3Sn3", "space_group": "R-3", "property": "optical response and colour of a metal", "method": {"name": "r²SCAN", "program": "dft", "known_error": "In our tests on 21 metals, its reflectance near 633 nm missed the measured one by 4 percentage points in the median, but by 19 to 28 in copper, TiN and AuAl₂, and in an earlier test by 38 in VN."}, "notes": ["The spectrum is that of independent particles, without local fields or spin–orbit coupling. The free electrons' damping isn't calculated, but taken as 0.1 eV. The transitions between bands are smeared by 0.1 eV, and their lifetimes, which would smooth peaks and dips, are left out.", "A reflectance is a flat surface's at normal incidence, and the colour is that of its mirror reflection in daylight. They and ε are means over polarisations. The film is free-standing and has that mean ε, and the sunlight is AM1.5G. The sphere is far smaller than the wavelength, and a value for a range is a mean over photon energy.", "r²SCAN puts the filled d bands of Ag too high, so any transitions from them begin too low, in a true metal by some tenths of an eV.", "The lowest plasmon is taken as the first energy at which ε₁ rises through zero with an ε₂ under 2, or under 5 if that zero is sharp. The strongest peak of energy loss can lie far higher. Over 8 eV ε₁ often grazes zero, so the plasmon can be many eV wide, and another zero could have counted. Its energy hasn't been tested against measurement.", "The remaining notes are on the crystal's structure and ground state.", "r²SCAN puts grey tin, the reference for Sn, about 0.1 eV per atom too far below white tin, the metal (against the real difference in Mehl et al., arXiv:2010.07168). So a metal's formation energy can be about 0.1 eV too high for each Sn atom, as our fit to measured intermetallics also finds, with a wide scatter. That changes its energy above the hull only where elemental Sn is a competing phase."], "values": {"unscreened_plasma_energy_of_free_electrons_eV": 2.56, "least_unscreened_plasma_energy_over_polarisations_eV": 2.32, "polarisation_of_plasmon_and_onset": "across c", "lowest_plasmon_eV": 11.46, "interband_onset_eV": null, "reflectance_percent": {"450 nm": 65, "550 nm": 63, "633 nm": 66, "650 nm": 66}, "permittivity_at_633_nm": {"ε1": -9.3, "ε2": 28}, "interband_ε2": {"0.5 eV": 81, "0.75 eV": 69, "1 eV": 47, "1.25 eV": 41, "1.5 eV": 33, "2 eV": 27, "3 eV": 13, "5 eV": 4.2}, "plasmonic_quality_−ε1/ε2_at_633_nm": 0.32, "colour_CIELAB": {"L*": 84, "a*": 1, "b*": 0, "C*": 1}, "sunlight_absorbed_by_an_opaque_piece_percent": 35, "daylight_through_a_10_nm_film_percent": 18, "width_of_hyperbolic_range_eV": 0.0, "absorption_of_a_small_sphere_in_water_um2_per_um3": {"400 to 700 nm": 13, "700 to 1350 nm": 3.8}, "mean_interband_ε2_from_800_to_2500_nm": 52}, "structure": {"cell": {"a": 9.002, "c": 14.132}, "sites": [["Ca", "6c", 0, 0, 0.2341], ["Ag", "18f", 0.0566, 0.221, 0.4164], ["Sn", "18f", 0.0193, 0.7586, 0.0688]], "relaxed_in": "r²SCAN", "starting_structure": "a calculated one from the Alexandria database"}, "ground_state": {"method": "r²SCAN", "program": "dft", "energy_above_hull_meV_per_atom": 102, "magnetic_order": "none"}, "notes_on_the_results": {"notes": ["The free electrons' plasma energy is 2.56 eV (2.7 across c and 2.3 along c). The plasmon is given for light polarised across c, where the crystal conducts best. That polarisation's ε₁ first rises through zero at 0.26 eV, but with an ε₂ of 147 that is too damped to count as a plasmon. The lowest zero that is sharp, or has little loss, is the plasmon at 11.46 eV.", "For light polarised across c, the ε₂ of the transitions between bands is already over 1 at 0.3 eV, the lowest energy that is looked at, so no onset is given. A clear window, in which it stays under 1 just above the plasmon, is looked for only where the plasmon lies under 5 eV.", "At 633 nm, depending on the polarisation, it reflects 67% across c and 63% along c, a contrast of 5 points by the unrounded values.", "The absorption of a small sphere of it in water has no strong, clear peak between 0.5 and 5 eV, but rises to 128 μm² per μm³ by 5 eV. The sphere's plasmon needs ε₁ near −3.5 and a small ε₂.", "From 1.00 eV to 1.79 eV, ε₁ is negative for one polarisation and positive for another, and that is the widest of several such stretches. But to count as hyperbolic it has to be larger in size than ε₂ in both, and no such range is 0.05 eV wide. Within that stretch it comes nearest at 1.44 eV, where ε is −7.9 + 36i across c and 7.5 + 30i along c."]}, "run_times": {"this_property": ["r²SCAN single point with independent-particle optics (14 atoms, 6×6×6 k-mesh, 213 bands, k·p interpolation between the k-points): 83 s on 16 vCPUs (Intel Xeon)."]}}